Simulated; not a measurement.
{"formula": "BaPd(PO4)2", "space_group": "C2/m", "property": "doping limits", "method": {"name": "r²SCAN supercells of the charged native defects, at one k-point, corrected for their size, and set against HSE06's band edges", "program": "VASP 6.6.1, with our DFT code for the band edges and the permittivity, and pydefect 0.10.1 for the correction", "known_error": "Where two crystals' limits differed by 0.75 eV or more, the one with the lower value had reached the higher measured carrier density in 26 of 26 p-type pairs, mostly against three oxides, and 36 of 47 n-type ones, and in wide gaps the limits can be too hopeful by 0.7 eV or more."}, "notes": ["The limits are from vacancies of Ba, Pd, P and O; the vacancy of a whole PO₄ ion; interstitial Ba, Pd, P and O; the antisites O on Ba, O on Pd, O on P, Ba on O, Pd on O, Pd on Ba, P on O, P on Pd, Ba on Pd and Pd on P. Net charges are in brackets, with any spin. With its electrons paired, each is taken at its usual charges, or, if it has none, at growing charges of both signs, up to one that is too great for it, and beyond 4 only as far as its ions' full charges lead. Unpaired electrons are tried where one of those states has a level for them. A listed state needn't be the defect's stable one anywhere in the gap, and at a high charge may include carriers that the host traps beside it. No molecular ion was calculated as an interstitial. The supercell has 96 atoms, and its images lie 10.6 Å apart. There, at one mean-value k-point, away from Γ, VASP relaxed 153 defect structures with PBEsol, and then, with r²SCAN, each defect's best at each charge that it held. A relaxation stops, often at its first step in the second functional, once it is predicted to gain under 4 meV more in the first or 8 meV in the second, and that gain is counted. One that runs out of steps may have up to 50 meV left. The size correction (after Kumagai and Oba) uses a static permittivity of 7.2 to 12.8 by axis.", "A limit is the Fermi level at which the first of these native defects costs nothing, and says nothing of whether a dopant dissolves or is shallow.", "The remaining notes are on the crystal's structure and ground state.", "In our tests on compounds of Rh, Ir, Pd, Pt or Au with oxygen or a halogen, the gap in r²SCAN was typically 30 to 50% narrower than HSE06's, which may itself be too wide."], "structure": {"cell": {"a": 7.972, "b": 5.216, "c": 7.779, "beta": 95.59}, "sites": [["Ba", "2a", 0, 0, 0], ["Pd", "2c", 0, 0, 0.5], ["P", "4i", 0.3747, 0, 0.6963], ["O", "4i", 0.2471, 0, 0.5371], ["O", "4i", 0.3152, 0, 0.8753], ["O", "8j", 0.0098, 0.2577, 0.3118]], "relaxed_in": "r²SCAN", "starting_structure": "a calculated one from the Open Quantum Materials Database"}, "values": {"host_band_gap_eV": 2.6, "p_type_limit_above_valence_band_eV": 0.05, "n_type_limit_below_conduction_band_eV": null, "growth_for_these_limits": "the one that needs the least gas"}, "ground_state": {"method": "r²SCAN", "program": "our DFT code", "energy_above_hull_meV_per_atom": 2, "magnetic_order": "none"}, "notes_on_the_results": {"notes": ["Aligned by the mean electrostatic potential, HSE06's valence-band top lies 1.03 eV below r²SCAN's, and its conduction-band bottom 0.32 eV above r²SCAN's, whose gap is 1.25 eV with the supercell's settings. In compounds of Pd, HSE06's gap may err either way, and the limits with it, which we haven't checked. The chemical potentials are bounded by the crystal's competing phases, calculated in our DFT code with r²SCAN at 0 K, and by O₂ at 1000 K and 1 bar, with free energies from CODATA and the NIST-JANAF tables. Any lower form of its own formula is ignored.", "p-type limit: 0.05 eV, counted from the valence-band top into the gap. With the Fermi level there, P on Pd (+) and the O vacancy (2+) cost nothing. By HSE06's edges that is too near the edge to tell whether p-type doping is hindered. This is with chemical potentials, counted from the elements at 0 K, of −8.95 eV for Ba, −1.46 eV for Pd, −7.79 eV for P and −0.01 eV for O, in equilibrium with solid BaPdP₂O₇ from the Materials Project and solid PdP₂O₇ (structure by analogy). By these energies the crystal can't form from O₂ at 1000 K and 1 bar (−1.10 eV for O), so the growth that needs the least of that gas is taken, whether or not it is the best. For p-type doping it is usually the worst.", "In that growth, with the Fermi level at the valence-band top, the formation energies, in the order in which the donors would pin it, are −0.05 eV for P on Pd (+), −0.09 eV for the O vacancy (2+), 0.39 eV for interstitial Pd (2+), 1.57 eV for Ba on O (4+), 1.37 eV for interstitial Ba (2+), 2.26 eV for Ba on O (3+, spin 1/2), 1.64 eV for Pd on O (2+), 0.92 eV for the O vacancy (+, spin 1/2), 1.54 eV for interstitial Pd (+, spin 1/2), 6.60 eV for interstitial P (3+), 4.70 eV for Ba on O (2+), 7.72 eV for P on O (3+), 2.60 eV for O on P (+), 5.20 eV for interstitial P (2+, spin 1/2), 3.02 eV for interstitial Ba (+, spin 1/2), 3.08 eV for Pd on O (+, spin 1/2), 3.68 eV for the PO₄ vacancy (+, spin 2), 8.61 eV for P on O (2+, spin 1/2), 6.31 eV for Ba on O (+, spin 1/2), 6.53 eV for interstitial P (+, spin 1) and 8.95 eV for P on O (+). Where a defect costs more at a greater charge, by these energies it never takes that charge with the Fermi level in the gap. P on Pd (+) has 6 O at 1.71 Å, where Pd had 6 O at 1.96 to 1.99 Å.", "n-type limit: not settled, since a calculation gave no energy for the P vacancy (3−) and interstitial O (2−), which might pin first. The structures that did settle put it at −0.05 eV or more, counted from the conduction-band bottom into the gap. Only with the Fermi level at that value would the Ba vacancy (2−) cost nothing. This is with chemical potentials, counted from the elements at 0 K, of −8.46 eV for Ba, −1.33 eV for Pd, −8.10 eV for P and −0.01 eV for O, in equilibrium with solid BaPdP₂O₇ from the Materials Project, solid PdO₂ (structure by analogy) and solid Ba₂P₂O₇ from the Materials Project. By these energies the crystal can't form from O₂ at 1000 K and 1 bar (−1.10 eV for O), so the growth that needs the least of that gas is taken, whether or not it is the best. For p-type doping it is usually the worst. The limit depends on how stable solid PdO₂ really is, for which only a predicted structure was used.", "In that growth, with the Fermi level at the conduction-band bottom, the formation energies, in the order in which the acceptors would pin it, are 0.10 eV for the Ba vacancy (2−), 2.66 eV for O on Ba (3−, spin 1/2), 4.03 eV for the Pd vacancy (4−), 2.44 eV for O on Ba (2−), 3.90 eV for the Pd vacancy (3−, spin 1/2), 2.86 eV for Ba on Pd (2−), 3.15 eV for Pd on P (2−, spin 1/2), 5.10 eV for O on Pd (3−, spin 1/2), 5.06 eV for O on Pd (2−), 2.54 eV for O on Ba (−, spin 1/2), 2.99 eV for Pd on P (−, spin 1), 6.07 eV for Pd on O (2−), 4.29 eV for Pd on O (−, spin 1/2), 4.51 eV for O on P (−), 4.57 eV for Ba on Pd (−, spin 1/2), 5.69 eV for O on Pd (−, spin 1/2) and 11.47 eV for P on O (−). Where a defect costs more at a greater charge, by these energies it never takes that charge with the Fermi level in the gap. For O on Ba (4−) there is only a rough estimate from PBEsol, by which it would pin the Fermi level later. Around the Ba vacancy (2−), its 10 nearest O (at first 2.77 to 3.10 Å away) move by up to 0.2 Å outwards and 0.1 Å inwards.", "The PO₄ vacancy (3+), the PO₄ vacancy (2+), interstitial Pd (4+), interstitial Pd (3+), interstitial P (5+), interstitial P (4+), O on Ba (2+), O on Ba (+), O on Pd (2+), O on Pd (+), O on P (3+), O on P (2+), Pd on O (4+), Pd on O (3+), Pd on Ba (2+), Pd on Ba (+), P on O (5+) and P on O (4+) are left out, since each doesn't hold that charge here, and takes electrons from the valence band or from distant atoms. The P vacancy (5−), the P vacancy (4−), O on Pd (4−), O on P (3−), O on P (2−), Ba on O (2−), Ba on O (−), Pd on O (4−), Pd on O (3−), P on O (3−) and P on O (2−) are left out, since each doesn't hold that charge here, and gives electrons to the conduction band or to distant atoms. Whether a defect holds a charge was tested only in PBEsol or r²SCAN, so a state that is left out might be held with the Fermi level between r²SCAN's band edge and HSE06's. The p-type limit lies beyond r²SCAN's own band edge, so such a state could pin the Fermi level sooner. One of the runs for each of interstitial P (+, spin 1), O on Ba (4−), O on Pd (4−), O on P (3−), Pd on O (2−), Pd on O (4−) and P on O (−) gave no usable energy, so a cheaper form may have been missed. A hole or an electron in a wide orbital that is made of a band's own states is taken to move with that band's edge from r²SCAN to HSE06. The formation energies above include that change, which is 1.03 eV for the PO₄ vacancy (+, spin 2), 2.06 eV for interstitial P (3+), 0.32 eV for O on Ba (3−, spin 1/2), 1.03 eV for Ba on Pd (−, spin 1/2), 1.29 eV for Pd on O (2−) and 0.65 eV for P on O (−)."]}, "run_times": {"this_property": ["Our DFT code, r²SCAN single point (12 atoms, 64 k-points): 9 s on 4 vCPUs (Intel Xeon).", "Our DFT code, HSE06 single point with band energies (12 atoms, 108 k-points, bands at 9 k-points): 4.3 min on 16 vCPUs (Intel Xeon).", "Our DFT code, r²SCAN single point with band energies (12 atoms, 108 k-points, bands at 4 k-points): 15 s on 4 vCPUs (Intel Xeon).", "Our DFT code, r²SCAN DFPT Γ-point phonons, permittivity and Born charges with their ground state (12 atoms, 96 k-points, further k-points of its own for the field's response): 31 s on 16 vCPUs (Intel Xeon).", "pydefect, finite-size charge corrections, 188 runs: 2 to 4 s each on 4 vCPUs, summing to 7.8 min.", "Its runs, timed or not, include those on the perfect crystal, and any on an element, but not those behind its hull of competing phases."]}}